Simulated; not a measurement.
{"formula": "ZnIn2Te3Se", "space_group": "P1", "property": "piezoelectric response", "method": {"name": "r²SCAN+rVV10, from the Berry phases and stresses of strained cells, the Born charges and the vibrations at Γ, at 0 K, with the response to a field in r²SCAN", "program": "dft", "known_error": "In our tests of r²SCAN on three crystals like wurtzite, d₃₃ was 2 to 20% from the measured one, and a soft crystal's coefficients, or those whose electrons' and atoms' parts largely cancel, can be much further off."}, "notes": ["The coefficients are the independent ones of one domain, in Voigt's notation, with x along a and y in the plane of a and b. e is for a held strain, and d for a free crystal. Both change sign in the inverted crystal.", "The values leave out spin–orbit coupling.", "The remaining notes are on the crystal's structure and ground state.", "The gap in r²SCAN+rVV10 is typically 20 to 30% too narrow, by our tests.", "With spin–orbit coupling a gap in r²SCAN+rVV10 is usually too narrow, so it needn't be nearer the real one than the gap without."], "caution": "Some of these results are doubtful; see the notes after them.", "values": {"largest_longitudinal_e_C_per_m2": 0.2, "largest_longitudinal_d_pC_per_N": 4.6, "largest_shear_d_pC_per_N": 7.9, "size_of_hydrostatic_d_pC_per_N": 0.4, "largest_longitudinal_g_mV_m_per_N": 44.8, "largest_thickness_coupling_k2_percent": 0.6, "largest_shear_thickness_coupling_k2_percent": 1.1, "largest_clamped_film_e31f_C_per_m2": 0.18, "largest_harvesting_figure_GPa": 0.31, "e_C_per_m2": {"e11": -0.02, "e12": 0.0, "e13": -0.01, "e14": -0.12, "e15": -0.02, "e16": -0.01, "e21": 0.0, "e22": -0.03, "e23": 0.0, "e24": 0.08, "e25": -0.14, "e26": 0.0, "e31": -0.04, "e32": 0.03, "e33": 0.02, "e34": -0.01, "e35": -0.01, "e36": -0.16}, "d_pC_per_N": {"d11": -1.1, "d12": 0.6, "d13": 0.5, "d14": -5.0, "d15": -0.7, "d16": -0.5, "d21": 1.2, "d22": -1.7, "d23": 0.5, "d24": 3.4, "d25": -6.1, "d26": -0.2, "d31": -2.4, "d32": 1.0, "d33": 1.0, "d34": -0.6, "d35": -0.4, "d36": -6.0}}, "structure": {"cell": {"a": 6.047, "b": 6.06, "c": 7.409, "alpha": 65.96, "beta": 65.98, "gamma": 89.43}, "sites": [["Zn", "1a", 0, 0, 0], ["In", "1a", 0.2355, 0.7572, 0.4841], ["In", "1a", 0.4818, 0.5195, 0.9975], ["Te", "1a", 0.393, 0.3567, 0.7263], ["Te", "1a", 0.6425, 0.1416, 0.2621], ["Te", "1a", 0.8585, 0.9348, 0.7283], ["Se", "1a", 0.0877, 0.6283, 0.247]], "relaxed_in": "r²SCAN+rVV10", "starting_structure": "a calculated one from the Open Quantum Materials Database"}, "ground_state": {"method": "r²SCAN+rVV10", "program": "dft", "energy_above_hull_meV_per_atom": 9, "magnetic_order": "none"}, "notes_on_the_results": {"notes": ["Elastic constants, with the atoms free and no field: C₁₁ = 47.2, C₁₂ = 27.5, C₁₃ = 25.1, C₂₂ = 48.0, C₂₃ = 25.1, C₃₃ = 46.9, C₄₄ = 24.5, C₅₅ = 24.3 and C₆₆ = 27.4 GPa, among others.", "The longitudinal e is largest in size along (x, y, z) = (0.46, −0.68, 0.57), at +0.20 C/m². Of that, −0.53 comes from the electrons with the atoms held, and +0.73 from the atoms' shifts.", "A plate's most nearly longitudinal thickness vibration has a coupling k² of up to 0.6%, with the plate's normal along (x, y, z) = (0.35, −0.73, 0.59). Along it, the static permittivity with the cell held is 11.5, and the stiffness against stretching is 63 GPa. A shear thickness vibration's k² is up to 1.1%, with the normal along (x, y, z) = (−0.58, 0.82, 0.00). Its motion is along (x, y, z) = (0.13, 0.09, 0.99), with an e of 0.16 C/m² in size and a stiffness at zero field of 24.6 GPa. The static permittivity along that normal is 11.5.", "In a film that its substrate holds in the plane, the transverse coefficient e₃₁,f, which is the charge on its faces for a stretch in the plane, is up to 0.18 C/m² in size, with the film's normal along (x, y, z) = (0.00, 0.00, 1.00). With that normal, e₃₁,f is −0.18 C/m² for a stretch along (x, y, z) = (0.78, 0.63, 0.00), against +0.15 for one across that. Of the −0.18, +0.50 comes from the electrons with the atoms held, and −0.68 from the atoms' shifts, to which the vibration at 160 cm⁻¹ (54% Te and 43% In, by kinetic energy) gives −0.35. The harvesting figure e₃₁,f²/ε is up to 0.31 GPa, with the normal along (x, y, z) = (0.00, −0.03, 1.00), where the film's relative permittivity is 11.8.", "In size, the largest longitudinal d is 4.6 pC/N, along (x, y, z) = (0.37, −0.74, 0.56). The largest voltage coefficient g of a plate with electrodes on its faces, which is d over the free crystal's permittivity, both along its normal, is 44.8 mV m/N, along (x, y, z) = (0.37, −0.74, 0.56). The largest shear coefficient of any cut is 7.9 pC/N in size, with the field along (x, y, z) = (−0.60, 0.80, 0.00), and the shear in a plane that contains the field. The hydrostatic coefficient, which is the polarisation that an equal pressure on all sides gives, is 0.4 pC/N in size.", "The electrons' and the atoms' parts largely cancel, so e and the figures that follow from it are rough.", "A run warned that its k-mesh is coarse for the Berry phase, since the states at two neighbouring points overlap by only 0.79. So e and the figures that follow from it may be off, by an amount that we haven't tested."]}, "run_times": {"this_property": ["r²SCAN+rVV10 finite-difference Γ-point phonons with their ground state (7 atoms, 120 k-points): 3.6 min on 16 vCPUs (Intel Xeon).", "r²SCAN DFPT permittivity and Born charges with their ground state (7 atoms, 120 k-points, 448-point k-mesh for the density and further k-points of its own for the field's response): 2.9 min on 16 vCPUs (AMD EPYC).", "r²SCAN+rVV10 single point with Berry-phase polarisation, 13 runs (7 atoms, 180 k-points): 12 to 21 s each on 16 vCPUs (AMD EPYC), summing to 3.5 min.", "Together these used 2.7 vCPU-hours."]}}